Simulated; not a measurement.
{"formula": "Cr2Ru5Ir", "space_group": "Amm2", "property": "magnetic ground state among collinear orders", "method": {"name": "r²SCAN", "program": "dft", "known_error": "On metals of V to Ni other than oxides and halides in our tests, it told rightly whether a magnet has a net moment or is an antiferromagnet in 82 of 96, made strong magnets' net moments 14% too large on average, and gave moments to 13 of 22 that have no magnetic order. Its competing phases and elements may have used any of our builds. Put on one zero, their energies agreed within 0.13 meV per atom in nine of ten, but about one magnetic run in fifty ended in another state."}, "notes": ["The moments are spins alone, and a site's is that within a sphere whose radius is about 0.4 of its atom's shortest bond.", "A label such as Cr1 counts that element's sites, in the structure's order.", "The values with spin–orbit coupling rest on a further run, with no atom moved and the spins started along c. All the others leave it out.", "The polarisation is averaged over about 0.1 eV.", "Moments that are too large can reverse the polarisation's sign, as they do in iron.", "r²SCAN puts the magnetic metals Cr, Fe and Co too low in energy beside many of their compounds, so one that has been made can seem unstable, most of all where that element is among its competing phases.", "In our tests r²SCAN made most magnetic metals' net moments too large, a few by over half. A weak moment can be several times too large, and even a large one may not be real."], "caution": "Some of these results are doubtful; see the notes after them.", "structure": {"cell": {"a": 4.272, "b": 5.395, "c": 9.356}, "sites": [["Cr", "2a", 0, 0, 0], ["Cr", "2b", 0.5, 0, 0.3337], ["Ru", "2a", 0, 0, 0.4998], ["Ru", "4d", 0, 0.247, 0.2512], ["Ru", "4e", 0.5, 0.2474, 0.0843], ["Ir", "2b", 0.5, 0, 0.8356]], "relaxed_in": "r²SCAN", "starting_structure": "a calculated one from the Open Quantum Materials Database"}, "values": {"magnetic_order": "ferrimagnetic", "kind_of_order_is_decided_in_this_method": true, "net_moment_μB_per_formula_unit": 1.7, "magnetisation_T": 0.18, "site_moments_μB": {"Cr1": 2.43, "Cr2": 2.41, "Ru1": -0.58, "Ru2": -0.64, "Ru3": -0.62, "Ir": -0.31}, "spin_polarisation_at_fermi_level_percent": 10, "with_spin_orbit": {"sizes_of_spin_moments_μB": {"Cr": 2.41, "Ru": 0.62, "Ir": 0.31}, "net_spin_moment_μB_per_formula_unit": 1.68}, "without_it_on_the_same_k_points": {"sizes_of_spin_moments_μB": {"Cr": 2.42, "Ru": 0.63, "Ir": 0.31}, "net_spin_moment_μB_per_formula_unit": 1.65}, "list_of_orders": [{"order": "parallel spins on Cr1 and Cr2 with Ru1, Ru2 and Ru3 opposed", "energy_meV_per_magnetic_atom": 0}, {"order": "spins opposed in half of the Cr1–Cr2 pairs at 3.78 Å and none of the Cr1–Cr1 pairs at 5.40 Å", "energy_meV_per_magnetic_atom": 102}, {"order": "spins opposed in half of the Cr1–Cr2 pairs at 3.78 Å and 2/3 of the Cr1–Cr1 pairs at 5.40 Å (1.8 μB on Cr)", "energy_meV_per_magnetic_atom": 172}, {"order": "spins opposed in all of the Cr1–Cr2 pairs at 3.78 Å and none of the Cr1–Cr1 pairs at 5.40 Å (1.7 μB on Cr)", "energy_meV_per_magnetic_atom": 213}]}, "ground_state": {"method": "r²SCAN", "program": "dft", "energy_above_hull_meV_per_atom": 30}, "notes_on_the_results": {"notes": ["By their coarse meshes of k-points, the list's energies can be several meV off.", "This is the lowest state found from 11 collinear starts. The list's distances and energies, per Cr, are from rougher runs with fewer k-points, on the structure relaxed from parallel spins. With the two compared states relaxed and with the full k-points, the best other state whose large spins aren't parallel lies 80 meV per Cr higher. The list leaves out further states, from +187 up."]}}